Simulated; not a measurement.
{"material": "amorphous SiO₂/largely crystalline HfO₂ with an oxide layer of 75% Lu and 25% P", "family": "dipole layers between amorphous silica and largely crystalline hafnia", "design": {"dopant": "Lu", "codopant": "P", "share": 25}, "added_cations_1e14_per_cm2": {"Lu": 5.44, "P": 1.81}, "method": "Learned potentials made this structure. NEP89 quenched the two films, and PET-MAD relaxed them, and then, with every mass set to 25 u, melted the middle of the stack at 5000 K, held it at 3200 K for 4.5 ps, cooled it to 1400 K in 9 ps and then to 100 K, and relaxed it. r²SCAN at 500 eV (PAW, Γ point, dipole correction) then relaxed it for up to 12 steps, towards 0.12 eV/Å. Atoms tagged 0 stayed where the potentials put them, and those tagged 2 moved as one body. The undoped stacks' and crystalline oxides' values were calculated beforehand in the DFT code, with the same PAW files. A threshold shift is the vacuum step of a blank, which is the same stack with a layer of HfO₂, less this stack's. In trials with P alone, no chain of bonds joined the silica to the hafnia in 3 of 16 cells. The shift of such a cell is that of two separate faces with the oxide between them, and not of a bonded gate stack.", "check_against_measurements": "This method missed its check: for six elements, differences between mean shifts were 0.32 V off, where 0.25 was allowed and predicting no change gives 0.44. That supports a large change's direction, and not its size. The other quantities are unchecked. No measured shift was compared for Lu. No measured shift was compared for P.", "limits": "There is no silicon channel, gate metal or fixed charge, and the layer was put at the interface by hand. The potentials have no explicit long-range electrostatics. PET-MAD's energies favour large dipoles more than r²SCAN's do, so it probably exaggerates differences between layers. The slab's free faces can set its gap. The melt's height is fixed by an assumed volume for each oxide, which the added thickness mostly repeats.", "note": "This is one small glass. Its step scatters from glass to glass by 0.6 to 1.2 V, depending on the layer, so only the mean of many is a prediction. A state's shares are as the DFT code divides it among the atoms, and another division would give other shares.", "zero_of_the_shifts": "The blank only adds HfO₂ to HfO₂, which should shift nothing, yet its vacuum step lies 0.26 ± 0.05 V from that of the stack with no layer, for an unknown cause. So the zero of these shifts is unsure by about that much, and those from the blank were mostly more negative than the measured ones.", "threshold_shift_of_all_cells_V": {"mean": -0.301, "standard_error": 0.088, "cells": 125, "mean_from_the_stack_with_no_layer": -0.046}, "r2SCAN": {"vacuum_step_hafnia_less_silica_eV": -1.944, "slab_gap_eV": 3.648, "highest_filled_state_shares": {"Si": 0.03, "O": 0.93, "Hf": 0.0, "Lu": 0.04, "P": 0.0}, "lowest_empty_state_shares": {"Si": 0.0, "O": 0.47, "Hf": 0.51, "Lu": 0.01, "P": 0.0}, "threshold_shift_V": -0.078, "largest_force_left_eV_per_angstrom": 0.057, "dopants": {"Lu": {"effective_coordination_number": 4.99, "oxygen_bond_angstrom": 2.224, "share_of_its_oxygens_on_Si": 0.59, "share_of_its_oxygens_on_Hf": 0.66}, "P": {"effective_coordination_number": 3.98, "oxygen_bond_angstrom": 1.538, "share_of_its_oxygens_on_Si": 0.25, "share_of_its_oxygens_on_Hf": 0.5}}, "Si_O_Si_bridges": 36, "oxygens_on_one_Si": 24, "O_O_bonds": 0}, "structure_from_the_learned_potentials": {"cell_angstrom": [10.5, 10.5, 30.0], "elements": "Si O Si O Si O Si Si O O O Si O Si O O O Si O O O O Si O Si O O O O Si O O O O O O Si Si Si Si Si O O O O O Si O O O O O O O O O Si O O O Si Si O O O Si O Si O O Si Si O O Hf Hf O O Hf O Hf O O O O Hf Hf O Hf O Hf O O Hf O O O O O Hf O Hf O O O O Hf O O O O Hf O O Hf O O Hf Hf O O Hf O Hf Hf O Hf O O O Hf O O O Hf O O O O O O Hf Hf O O O Lu Lu Lu O O O O P O O O O O Lu P O Lu Lu O O", "tags": "0101000011111101111111011001100100101110100001111000001000010100110100101212211221211221122211122111212111112212111122111222121212212212221212221111111111111111111111", "positions_angstrom": [[3.743, 9.258, 7.535], [7.236, 4.981, 10.664], [0.996, 9.025, 6.694], [4.516, 1.599, 11.293], [5.669, 6.847, 7.701], [3.729, 0.395, 7.749], [1.188, 6.043, 6.374], [9.689, 3.949, 6.143], [3.888, 2.794, 19.054], [2.179, 5.037, 12.018], [0.698, 2.698, 11.845], [8.721, 1.23, 9.555], [4.754, 4.228, 10.889], [1.482, 3.931, 11.091], [6.398, 7.084, 9.126], [2.55, 3.143, 10.149], [1.861, 3.244, 16.407], [8.582, 5.089, 16.69], [0.315, 4.61, 10.155], [1.378, 7.667, 10.715], [6.814, 1.57, 14.909], [1.44, 10.008, 10.709], [3.985, 4.706, 6.496], [3.815, 8.089, 16.223], [1.24, 1.729, 16.064], [5.349, 4.508, 5.57], [6.988, 3.467, 7.404], [9.138, 3.732, 13.026], [9.082, 1.166, 12.748], [10.188, 5.199, 8.809], [9.614, 4.097, 7.77], [9.961, 9.148, 12.4], [8.946, 6.193, 9.093], [3.477, 3.138, 6.734], [2.057, 1.03, 14.888], [4.702, 2.614, 8.816], [6.088, 4.574, 11.757], [8.756, 10.199, 12.049], [4.131, 2.831, 10.325], [4.295, 1.884, 7.431], [9.598, 2.614, 12.012], [2.595, 9.152, 6.386], [4.532, 5.652, 7.746], [8.241, 4.316, 5.438], [0.747, 9.041, 8.304], [8.871, 2.49, 10.552], [7.798, 6.065, 20.968], [8.801, 10.382, 10.445], [5.665, 5.974, 12.533], [8.18, 1.117, 6.399], [0.695, 7.567, 6.027], [9.844, 1.242, 8.409], [0.072, 10.287, 6.206], [0.232, 5.026, 5.557], [4.666, 8.103, 11.173], [2.716, 5.594, 5.971], [6.854, 4.629, 6.252], [5.634, 1.477, 6.619], [7.288, 1.22, 8.81], [5.478, 1.002, 17.02], [9.772, 1.103, 6.757], [4.773, 7.328, 15.146], [5.046, 8.304, 7.199], [3.22, 8.6, 8.928], [7.766, 7.476, 11.211], [7.621, 6.416, 10.004], [6.85, 6.189, 6.762], [1.742, 8.847, 9.562], [0.929, 5.877, 7.985], [10.278, 2.436, 5.959], [0.962, 8.895, 11.84], [7.044, 1.832, 7.314], [6.649, 4.998, 20.784], [2.983, 3.065, 22.55], [5.336, 4.341, 19.387], [1.734, 6.557, 24.136], [5.838, 4.812, 24.56], [4.707, 6.537, 19.189], [2.978, 10.056, 20.406], [0.588, 4.808, 24.562], [1.735, 3.059, 24.136], [4.403, 1.012, 20.865], [8.233, 3.059, 22.55], [4.252, 8.342, 20.964], [0.684, 3.292, 19.145], [9.646, 8.307, 23.032], [6.985, 3.06, 24.137], [1.188, 0.811, 17.422], [2.321, 2.974, 20.304], [0.59, 8.308, 24.556], [4.397, 8.311, 23.032], [5.512, 10.061, 22.746], [0.35, 6.691, 17.648], [0.746, 4.657, 17.589], [9.78, 9.072, 18.641], [0.59, 1.31, 24.559], [8.232, 6.562, 22.55], [9.45, 1.291, 20.931], [7.463, 4.248, 15.971], [2.063, 7.683, 17.376], [3.031, 4.813, 24.508], [5.721, 8.329, 19.388], [0.26, 6.556, 22.746], [6.649, 2.72, 19.346], [4.297, 9.828, 18.861], [2.063, 8.204, 19.416], [5.44, 1.124, 19.1], [9.712, 8.477, 21.031], [0.262, 3.06, 22.746], [2.981, 10.059, 22.548], [8.378, 9.149, 16.043], [9.647, 4.808, 23.033], [3.884, 4.674, 20.858], [6.451, 3.283, 12.655], [8.781, 10.098, 20.166], [6.432, 7.642, 15.24], [8.282, 1.313, 24.508], [1.733, 10.058, 24.133], [6.159, 7.961, 12.27], [1.8, 1.11, 20.405], [4.798, 0.306, 14.598], [9.647, 1.31, 23.032], [5.839, 1.31, 24.562], [6.983, 6.56, 24.135], [9.937, 10.368, 17.146], [3.032, 8.31, 24.507], [3.121, 6.553, 20.447], [3.031, 1.311, 24.501], [1.225, 8.965, 16.188], [8.279, 4.811, 24.505], [4.397, 4.811, 23.033], [1.521, 5.6, 19.84], [8.282, 8.31, 24.508], [8.231, 10.061, 22.551], [3.821, 4.326, 16.179], [5.511, 3.06, 22.748], [2.982, 6.56, 22.55], [5.84, 8.312, 24.559], [8.892, 0.989, 18.434], [0.258, 10.059, 22.746], [1.966, 8.545, 13.046], [4.399, 1.31, 23.03], [6.985, 10.06, 24.137], [5.511, 6.562, 22.745], [6.762, 10.141, 19.782], [2.52, 5.647, 17.086], [2.785, 9.625, 14.749], [8.931, 2.904, 19.598], [3.288, 6.807, 12.154], [8.26, 6.722, 16.669], [9.248, 5.304, 20.772], [4.59, 2.65, 15.345], [9.989, 4.65, 15.957], [5.421, 1.374, 15.546], [10.097, 1.666, 15.747], [7.44, 7.387, 20.106], [4.356, 5.79, 14.977], [4.464, 8.075, 13.746], [7.208, 9.88, 12.515], [8.568, 2.908, 14.806], [7.458, 8.006, 16.389], [5.188, 4.575, 17.462], [5.911, 1.278, 12.733], [10.334, 7.039, 19.659], [9.024, 4.7, 18.221], [6.552, 8.314, 17.568]]}, "structure_after_r2SCAN": {"cell_angstrom": [10.5, 10.5, 30.0], "elements": "Si O Si O Si O Si Si O O O Si O Si O O O Si O O O O Si O Si O O O O Si O O O O O O Si Si Si Si Si O O O O O Si O O O O O O O O O Si O O O Si Si O O O Si O Si O O Si Si O O Hf Hf O O Hf O Hf O O O O Hf Hf O Hf O Hf O O Hf O O O O O Hf O Hf O O O O Hf O O O O Hf O O Hf O O Hf Hf O O Hf O Hf Hf O Hf O O O Hf O O O Hf O O O O O O Hf Hf O O O Lu Lu Lu O O O O P O O O O O Lu P O Lu Lu O O", "tags": "0101000011111101111111011001100100101110100001111000001000010100110100101212211221211221122211122111212111112212111122111222121212212212221212221111111111111111111111", "positions_angstrom": [[3.743, 9.258, 7.535], [7.231, 4.971, 10.649], [0.996, 9.025, 6.694], [4.494, 1.624, 11.303], [5.669, 6.847, 7.701], [3.729, 0.395, 7.749], [1.188, 6.043, 6.374], [9.689, 3.949, 6.143], [3.897, 2.46, 19.026], [2.188, 5.062, 11.987], [0.702, 2.738, 11.885], [8.721, 1.23, 9.562], [4.74, 4.247, 10.848], [1.476, 3.944, 11.086], [6.398, 7.084, 9.126], [2.53, 3.142, 10.142], [1.918, 3.052, 16.599], [8.655, 4.902, 16.807], [0.301, 4.611, 10.16], [1.401, 7.672, 10.707], [6.879, 1.438, 14.956], [1.45, 10.014, 10.709], [3.985, 4.706, 6.496], [3.816, 7.885, 16.28], [1.32, 1.539, 16.228], [5.349, 4.508, 5.57], [6.988, 3.467, 7.404], [9.113, 3.653, 13.127], [9.167, 1.121, 12.772], [10.188, 5.199, 8.809], [9.614, 4.097, 7.77], [9.979, 9.113, 12.387], [8.946, 6.193, 9.093], [3.477, 3.138, 6.734], [2.175, 0.894, 15.052], [4.702, 2.614, 8.816], [6.07, 4.572, 11.728], [8.784, 10.183, 12.055], [4.113, 2.841, 10.312], [4.295, 1.884, 7.431], [9.604, 2.599, 12.055], [2.595, 9.152, 6.386], [4.532, 5.652, 7.746], [8.241, 4.316, 5.438], [0.747, 9.041, 8.304], [8.875, 2.468, 10.593], [7.615, 5.676, 21.076], [8.798, 10.378, 10.453], [5.637, 5.967, 12.5], [8.18, 1.117, 6.399], [0.695, 7.567, 6.027], [9.844, 1.242, 8.409], [0.072, 10.287, 6.206], [0.232, 5.026, 5.557], [4.737, 8.231, 11.255], [2.716, 5.594, 5.971], [6.854, 4.629, 6.252], [5.634, 1.477, 6.619], [7.288, 1.22, 8.81], [5.595, 0.762, 17.081], [9.772, 1.103, 6.757], [4.778, 7.13, 15.198], [5.046, 8.304, 7.199], [3.22, 8.6, 8.928], [7.757, 7.452, 11.235], [7.618, 6.412, 10.004], [6.85, 6.189, 6.762], [1.745, 8.857, 9.556], [0.929, 5.877, 7.985], [10.278, 2.436, 5.959], [0.989, 8.893, 11.839], [7.044, 1.832, 7.314], [6.382, 4.696, 21.002], [2.794, 2.75, 22.616], [5.219, 4.049, 19.48], [1.545, 6.242, 24.202], [5.648, 4.496, 24.626], [4.586, 6.256, 19.302], [2.902, 9.716, 20.448], [0.399, 4.492, 24.628], [1.546, 2.744, 24.202], [4.204, 0.832, 20.908], [8.043, 2.743, 22.616], [4.137, 8.031, 21.036], [0.766, 3.079, 19.329], [9.457, 7.992, 23.098], [6.795, 2.744, 24.203], [1.224, 0.615, 17.577], [2.368, 2.46, 20.389], [0.401, 7.992, 24.622], [4.208, 7.996, 23.098], [5.322, 9.746, 22.812], [0.35, 6.52, 17.563], [0.844, 4.489, 17.775], [9.676, 8.818, 18.653], [0.4, 0.994, 24.625], [8.042, 6.247, 22.616], [9.308, 1.029, 21.015], [7.545, 3.993, 16.166], [2.032, 7.509, 17.42], [2.842, 4.498, 24.574], [5.635, 8.012, 19.435], [0.071, 6.24, 22.812], [6.614, 2.462, 19.456], [4.316, 9.562, 18.934], [2.102, 8.062, 19.393], [5.42, 0.859, 19.15], [9.532, 8.136, 21.058], [0.073, 2.744, 22.812], [2.792, 9.743, 22.614], [8.351, 8.971, 16.124], [9.458, 4.492, 23.099], [3.618, 4.358, 20.842], [6.409, 3.285, 12.638], [8.724, 9.829, 20.21], [6.438, 7.476, 15.276], [8.092, 0.998, 24.574], [1.544, 9.742, 24.199], [6.204, 7.962, 12.346], [1.618, 0.676, 20.455], [4.869, 0.134, 14.663], [9.458, 0.995, 23.098], [5.65, 0.994, 24.628], [6.794, 6.245, 24.201], [9.976, 10.168, 17.206], [2.842, 7.994, 24.573], [2.915, 6.28, 20.478], [2.842, 0.996, 24.567], [1.235, 8.846, 16.247], [8.089, 4.495, 24.571], [4.208, 4.496, 23.099], [1.226, 5.592, 19.796], [8.093, 7.995, 24.574], [8.042, 9.746, 22.617], [3.875, 4.132, 16.307], [5.322, 2.745, 22.814], [2.793, 6.245, 22.616], [5.651, 7.997, 24.625], [8.907, 0.773, 18.495], [0.069, 9.743, 22.812], [1.998, 8.547, 13.037], [4.21, 0.994, 23.096], [6.796, 9.745, 24.203], [5.321, 6.246, 22.811], [6.719, 9.83, 19.87], [2.601, 5.446, 17.285], [2.837, 9.468, 14.819], [8.91, 2.656, 19.699], [3.328, 6.819, 12.08], [8.29, 6.527, 16.673], [9.019, 4.845, 20.912], [4.661, 2.461, 15.477], [10.055, 4.377, 16.13], [5.506, 1.187, 15.614], [10.186, 1.435, 15.846], [7.374, 6.925, 20.069], [4.419, 5.576, 15.094], [4.437, 7.895, 13.818], [7.247, 9.873, 12.554], [8.69, 2.731, 14.916], [7.455, 7.804, 16.442], [5.252, 4.378, 17.579], [5.894, 1.292, 12.743], [9.858, 6.739, 19.465], [9.08, 4.688, 18.389], [6.55, 8.018, 17.648]]}, "run_times": ["melt and quench of 2 cells with the learned potential PET-MAD, 64 runs (166 atoms): 4,031 to 7,036 s each on 4 vCPUs (AMD EPYC).", "r²SCAN relaxation, 126 runs (166 atoms): 109 to 1,159 s each on 16 vCPUs (AMD EPYC, Intel Xeon).", "HSE06 single point, 4 runs (166 atoms): 487 to 1,197 s each on 16 vCPUs (AMD EPYC, Intel Xeon)."]}